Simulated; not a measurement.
{"formula": "Cu2ZnO4", "space_group": "Fd-3m", "property": "orbital make-up of the electronic states", "method": {"name": "r²SCAN, with Löwdin's projections of the states", "program": "our DFT code", "known_error": "In our tests on 61 crystals, our DFT code and VASP agreed within 0.05 eV on a centre and 1 point on a share nine times in ten, but another choice of orbitals often changes a share by 10 to 60% of itself, and typically moves a centre by 0.1 eV, or by 0.3 for an early metal's d and 0.7 for a metal's p."}, "notes": ["Our DFT code projects the states on free atoms' orbitals, made orthogonal by Löwdin's method, and our own script averages over energy, so counts and shares are approximate.", "A shell's centre is the mean energy of the middle 80% of its filled states, over all its element's atoms, and its marks are the means around their 10% and 90% points. Its count includes its share of the bonds, so a formally empty shell has one too.", "What a shell has below the lowest energy that is counted, as in the 2s bands of N, O and F, is left out, so its count can be short.", "In our tests against measurement (in arXiv:1505.05245 and arXiv:2007.11150), r²SCAN put the d states of Zn and Cd 1.6 to 3.2 eV too high.", "Energies are from the valence-band top, and states are counted down to −12 eV, or −17 for Zn 3d. A shell may have gaps between its marks, so its centre is a mean and needn't be a level. Weight in a distant band can pull a mark far out, and the centre too.", "The shares of the highest filled and the lowest empty state are means over any states that are degenerate with them. Those within 0.3 eV can differ, since a flatter band nearby can outweigh that state.", "The rest of the states lies in shells that aren't named, such as most elements' outer s, or in no orbital, as between the atoms. Most metals' empty p shells aren't projected on, so their neighbours' counts and shares take in part of that weight.", "The remaining notes are on the crystal's structure and ground state.", "A non-collinear magnetic order, of which none was calculated, may be lower.", "r²SCAN can choose the wrong magnetic order, or give one to a crystal that really has none."], "caution": "The crystal's structure or ground state is in some doubt; see the notes after the results.", "values": {"filled_shells": {"Cu 3d": {"electrons_per_atom": 8.9, "centre_eV": -3.65, "lower_mark_eV": -6.0, "upper_mark_eV": -1.6}, "Zn 3d": {"electrons_per_atom": 9.9, "centre_eV": -4.96, "lower_mark_eV": -6.2, "upper_mark_eV": -2.8}, "O 2p": {"electrons_per_atom": 5.1, "centre_eV": -3.36, "lower_mark_eV": -6.3, "upper_mark_eV": -0.7}}, "shares_within_0.3_eV_of_the_valence_band_top_percent": {"O 2p": 73, "Cu 3d": 24, "Zn 3d": 2, "the rest": 1}, "shares_within_0.3_eV_of_the_conduction_band_bottom_percent": {"Cu 3d": 59, "O 2p": 27, "Zn 3d": 1, "the rest": 13}, "shares_of_the_highest_filled_state_percent": {"O 2p": 72, "Cu 3d": 25, "Zn 3d": 2, "the rest": 1}, "shares_of_the_lowest_empty_state_percent": {"Cu 3d": 65, "O 2p": 19, "Zn 3d": 1, "the rest": 15}, "other_spins_edge_below_the_valence_band_top_eV": 0.36, "other_spins_edge_above_the_conduction_band_bottom_eV": 3.38, "top_and_bottom_have_opposite_spins": true}, "structure": {"origin_choice": 2, "cell": {"a": 8.268}, "sites": [["Cu", "16c", 0, 0, 0], ["Zn", "8b", 0.375, 0.375, 0.375], ["O", "32e", 0.239, 0.239, 0.239]], "relaxed_in": "r²SCAN", "starting_structure": "a calculated one from the Materials Project"}, "ground_state": {"method": "r²SCAN", "program": "our DFT code", "energy_above_hull_meV_per_atom": 0, "magnetic_order": "ferromagnetic"}, "notes_on_the_results": {"notes": ["The remaining notes are on the crystal's structure and ground state.", "Without a U, the gap in r²SCAN of a compound with moments on an open d shell can be several times too narrow."]}, "run_times": {"this_property": ["Our DFT code, r²SCAN single point with density of states (14 atoms, 6×6×6 k-mesh, 12×12×12 k-mesh for the density of states, spin-polarised): 9 s on 16 vCPUs (AMD EPYC)."]}}